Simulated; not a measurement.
{"formula": "Sr4Nb2O9", "space_group": "P6_3/m", "property": "surface energy and band edges", "of": {"face": "(1 0 -1 0)", "termination": "2 Sr (out of Sr2Nb2), with 2 O at 0.09 Å, O at 0.59 Å, O at 1.30 Å, 2 Nb (out of Sr2Nb2) at 1.70 Å and 2 O at 2.03 Å beneath it as cut"}, "method": {"name": "r²SCAN on a slab, with HSE06 for the band edges that are marked so", "program": "dft", "known_error": "In our tests on ten faces, ionisation energies were on average 0.4 eV off in HSE06 and 0.8 in r²SCAN, and up to 1.1 and 1.7 too low (MgO), and seven faces' affinities 0.3 and 0.4 eV off on average, and up to 0.9 and 1.2; the surface energy is untested."}, "notes": ["The band edges are the crystal's own, and leave out the face's states in the gap.", "The cut isn't flat, but goes round some atoms.", "The cut breaks 19.5 Sr–O (2.46 to 2.96 Å) bonds per nm², for the two new faces together.", "The slab is bare and stoichiometric. A learned potential (PET-OMat) chose its cut and starting positions, from which r²SCAN relaxed it, with its middle held. A reconstruction may have been missed.", "The remaining notes are on the crystal's structure and ground state.", "In a wide-gap oxide of Ti, V, Nb, Ta, Mo or W, the gap in r²SCAN is typically 0 to 15% below the measured edge of absorption, by our tests."], "caution": "Some of these results are doubtful; see the notes after them.", "structure": {"cell": {"a": 5.883, "c": 15.692}, "sites": [["Sr", "2a", 0, 0, 0.25], ["Sr", "2b", 0, 0, 0], ["Sr", "4f", "1/3", "2/3", 0.1389], ["Nb", "4f", "1/3", "2/3", 0.6542], ["O", "6h", 0.448, 0.0374, 0.25], ["O", "12i", 0.0826, 0.3501, 0.6032]], "relaxed_in": "r²SCAN", "starting_structure": "a calculated one from the Materials Project", "slab": {"atoms": 120, "thickness_A": 20.4, "surface_cell": {"a": 5.88, "b": 15.69, "gamma": 90.0}}}, "values": {"surface_energy_J_per_m2": 1.0, "ionisation_energy_eV": 4.21, "electron_affinity_eV": -0.14, "ionisation_energy_hse06_eV": 4.94, "electron_affinity_hse06_eV": -0.48, "gap_at_face_eV": 2.95, "filled_surface_states_above_valence_top_eV": 0.44, "empty_surface_states_below_conduction_bottom_eV": 0.95, "tensile_surface_stress_averaged_over_directions_N_per_m": 0.7, "outer_atoms_move_out_from_slab_middle_A": {"Sr": -0.18}}, "ground_state": {"method": "r²SCAN", "program": "dft", "energy_above_hull_meV_per_atom": 0, "magnetic_order": "none"}, "notes_on_the_results": {"notes": ["The lowest of the face's empty states lies only 0.82 eV under the vacuum level, and so may reach well outside the face.", "The remaining notes are on the crystal's structure and ground state.", "The crystal's relaxation began in space group P-1 with 30 atoms in the primitive cell, and ended within 0.03 Å of the higher symmetry of space group P6_3/m."]}, "run_times": {"this_property": ["The learned potential PET-OMat, first guess at the structure, which DFT may not use (30 atoms): 10 s on 4 vCPUs (AMD EPYC).", "The learned potential PET-OMat, screening and relaxations of candidate slabs, 5 runs: from 4.0 min (at most 128 atoms, 1 face) to 9.8 min (at most 200 atoms, 3 faces) on 16 vCPUs, summing to 32 min.", "r²SCAN relaxation in a fixed cell (60 atoms, 6 k-points, cell with vacuum, 7 steps): 26 s on 16 vCPUs (AMD EPYC).", "r²SCAN single point, 3 runs: from 29 s (30 atoms, 40 k-points) to 83 s (60 atoms, 16 k-points) on 4 vCPUs (Intel Xeon 6975P-C), summing to 2.9 min.", "r²SCAN relaxation in a fixed cell, 6 runs (cell with vacuum): from 57 s (90 atoms, 3 k-points, 9 steps) to 2.3 min (150 atoms, 3 k-points, 13 steps) on 16 vCPUs (AMD EPYC), summing to 9.0 min.", "r²SCAN single point, 13 runs: from 11 s (30 atoms, 40 k-points) to 16 min (150 atoms, 40 k-points, cell with vacuum) on 16 vCPUs (AMD EPYC), summing to 30 min.", "r²SCAN single point with band energies, 4 runs: from 11 s (30 atoms, 24 k-points, bands at 1 k-point) to 4.1 min (150 atoms, 8 k-points, bands at 14 k-points, cell with vacuum) on 16 vCPUs (AMD EPYC), summing to 9.5 min.", "r²SCAN single point with band energies (30 atoms, 16 k-points, bands at 1 k-point): 16 s on 4 vCPUs (AMD EPYC).", "HSE06 single point with band energies (30 atoms, 16 k-points, bands at 1 k-point): 27 s on 16 vCPUs (AMD EPYC).", "HSE06 single point, 2 runs (cell with vacuum): 80 s (60 atoms, 6 k-points) and 91 s (90 atoms, 3 k-points) on 16 vCPUs (AMD EPYC).", "Together these used 23 vCPU-hours.", "These runs were for 5 cuts of its faces together."]}}